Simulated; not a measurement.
{"formula": "BaAg2GaF8", "space_group": "P-1", "property": "magnetic ground state among collinear orders", "method": {"name": "r²SCAN", "program": "dft", "known_error": "On insulators without a U in our tests, it told rightly whether a magnet has a net moment or is an antiferromagnet in 124 of 135, missed measured ordered moments by 0.4 μB on average, and gave an order to 9 of 22 that really have none. Its competing phases and elements may have used one too. Put on one zero, their energies agreed within 0.13 meV per atom in nine of ten, but about one magnetic run in fifty ended in another state."}, "notes": ["The moments are spins alone, and a site's is that within a sphere whose radius is about 0.4 of its atom's shortest bond.", "A label such as F3 counts that element's sites, in the structure's order."], "caution": "Some of these results are doubtful; see the notes after them.", "values": {"magnetic_order": "antiferromagnetic", "kind_of_order_is_decided_in_this_method": false, "net_moment_μB_per_formula_unit": 0.0, "site_moments_μB": {"Ag": [0.31, -0.31], "F3": [0.04, -0.04], "F4": [0.1, -0.1]}, "list_of_orders": [{"order": "the ground state's order (spins opposed in all of the Ag–Ag pairs at 3.60 Å, none at 4.73 Å and all at 5.32 Å)", "energy_meV_per_magnetic_atom": -0.4}, {"order": "spins opposed in none of the Ag–Ag pairs at 3.60 Å, none at 4.73 Å and all at 5.32 Å", "energy_meV_per_magnetic_atom": -0.3}, {"order": "spins opposed in none of the Ag–Ag pairs at 3.60 Å, all at 4.73 Å and none at 5.32 Å", "energy_meV_per_magnetic_atom": -0.2}, {"order": "spins opposed in all of the Ag–Ag pairs at 3.60 Å, all at 4.73 Å and none at 5.32 Å", "energy_meV_per_magnetic_atom": -0.2}, {"order": "parallel spins", "energy_meV_per_magnetic_atom": 0}]}, "structure": {"cell": {"a": 4.735, "b": 5.32, "c": 7.274, "alpha": 99.31, "beta": 94.76, "gamma": 90.19}, "sites": [["Ag", "2i", 0.4461, 0.4751, 0.7384], ["Ba", "1a", 0, 0, 0], ["Ga", "1b", 0, 0, 0.5], ["F", "2i", 0.1003, 0.7563, 0.292], ["F", "2i", 0.1949, 0.8284, 0.6783], ["F", "2i", 0.3125, 0.2162, 0.4824], ["F", "2i", 0.4765, 0.2619, -0.0019]], "relaxed_in": "r²SCAN", "starting_structure": "a calculated one from the Alexandria database"}, "ground_state": {"method": "r²SCAN", "program": "dft", "energy_above_hull_meV_per_atom": 77}, "notes_on_the_results": {"notes": ["A second start reached a lower form with another magnetic state, so the kind of order isn't decided.", "By their coarse meshes of k-points, the list's energies can be several meV off.", "The lowest orders that were compared lie within 1 meV per magnetic atom of each other, so in this method the crystal would order only below about 10 K, if at all, unless other pairs of spins couple more strongly.", "Started from a learned potential's guess instead, DFT relaxes the crystal into another form, with space group P-1 and 13.76 Å³ per atom, which is 10 meV per atom lower, and which the energy above the hull doesn't count. That form is ferromagnetic, with moments of up to 0.30 μB within atomic spheres.", "The magnetic order is undecided, since the lowest states are too close to rank with confidence. One of them has a net moment of 1.0 μB per formula unit, and the values are for another. Spins are opposed in all of the Ag–Ag pairs at 3.60 Å and in none at 3.76 Å. The spins form (0 1 −1) layers 2.2 to 2.4 Å apart, two up and two down.", "This is the lowest state found from 20 collinear starts. The list's distances and energies, per Ag, are from rougher runs with fewer k-points, on the structure relaxed from parallel spins. With the full k-points, and relaxed only where that promised a gain, this state lies 0.3 meV per Ag below parallel spins. Relaxing this order promised next to no gain, so its structure is the one to which the parallel start relaxed. The gap depends on the order: in r²SCAN and on the same k-points, another state, with a net moment of 1.0 μB per formula unit, has a gap that is 0.13 eV narrower. The list leaves out further states, from −0.2 up.", "Without a U, the gap in r²SCAN of a compound with moments on an open d shell can be several times too narrow."]}}